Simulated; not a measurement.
{"formula": "MgIn2S4", "space_group": "Fd-3m", "property": "dielectric response", "method": {"name": "r²SCAN perturbation theory, at 0 K", "program": "dft", "known_error": "In our tests against measurements, in r²SCAN, electronic permittivities of main-group and closed-shell compounds were typically 4% too high (65 crystals), and static ones under 20 were 4% off (85, mostly measured at room temperature)."}, "notes": ["The indices and the reflectance, at normal incidence, hold well below the gap and above the vibrations, and the polarisability is by Clausius and Mossotti's relation.", "Tensors have x along a and y in the plane of a and b, and a Born tensor is that of the atom at its site's listed position, with a row for each direction of the field.", "The listed frequencies are harmonic, at Γ and transverse, with each degenerate set given once. Stability away from Γ wasn't calculated.", "The remaining notes are on the crystal's structure and ground state.", "The gap in r²SCAN is typically 20 to 30% too narrow, by our tests."], "caution": "The crystal's structure or ground state is in some doubt; see the notes after the results.", "structure": {"origin_choice": 2, "cell": {"a": 10.8}, "sites": [["Mg", "8a", 0.125, 0.125, 0.125], ["In", "16d", 0.5, 0.5, 0.5], ["S", "32e", 0.257, 0.257, 0.257]], "relaxed_in": "r²SCAN", "starting_structure": "a calculated one from the Materials Project"}, "values": {"static_permittivity": 11.4, "electronic_permittivity": 5.61, "ionic_permittivity": 5.78, "refractive_index": 2.37, "principal_refractive_indices": [2.368, 2.368, 2.368], "birefringence": 0.0, "reflectance_below_the_gap": 0.165, "electronic_polarisability_Å3_per_formula_unit": 22.8, "static_permittivity_tensor": [[11.4, 0, 0], [0, 11.4, 0], [0, 0, 11.4]], "electronic_permittivity_tensor": [[5.61, 0, 0], [0, 5.61, 0], [0, 0, 5.61]], "born_charges_e": [{"site": "Mg", "mean": 2.33}, {"site": "In", "mean": 3.3, "tensor": [[3.3, 0.57, 0.57], [0.57, 3.3, 0.57], [0.57, 0.57, 3.3]]}, {"site": "S", "mean": -2.24, "tensor": [[-2.24, -0.12, -0.12], [-0.12, -2.24, -0.12], [-0.12, -0.12, -2.24]]}], "infrared_active_frequencies_cm-1": [100, 210, 242, 325], "permittivity_that_each_adds": [0.04, 4.32, 0.24, 1.18], "other_optical_frequencies_cm-1": [56, 86, 174, 174, 181, 190, 228, 270, 277, 326, 348, 354], "highest_polar_longitudinal_frequency_cm-1": 376}, "ground_state": {"method": "r²SCAN", "program": "dft", "energy_above_hull_meV_per_atom": 0, "magnetic_order": "none"}, "notes_on_the_results": {"notes": ["Of the 5.78 that the ions add to the mean permittivity, 4.32 comes from the vibration at 210 cm⁻¹ (kinetic energy 68% S and 32% In) and 1.18 from that at 325 cm⁻¹ (61% S and 38% Mg). The polar vibrations' mean frequency, weighted by what each adds and taken over inverse squares, is 225 cm⁻¹.", "The lowest optical vibration's kinetic energy is 87% In and 13% S, and the highest one's 100% S.", "The structure's symmetry forbids piezoelectricity.", "The remaining notes are on the crystal's structure and ground state.", "Only estimates put some other structures of this formula higher, so one may still be lower. They rest partly on a stored DFT result in the DFT code's r²SCAN+rVV10, shifted by a fit to the scale of the DFT code's r²SCAN, and partly on a structure that a learned potential relaxed, and DFT didn't."]}, "run_times": {"this_property": ["r²SCAN DFPT Γ-point phonons, permittivity and Born charges with their ground state (14 atoms, 4×4×4 k-mesh, 4×4×4 k-mesh for the density and further k-points of its own for the field's response): 32 s on 16 vCPUs (AMD EPYC)."]}}